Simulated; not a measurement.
{"title": "Selective deposition: HfCpCl₃ [trichloro(cyclopentadienyl)hafnium] on a layer of the inhibitor SiMe₂(NMe₂)₂ [bis(dimethylamino)dimethylsilane] on amorphous SiO₂ with 4.1 OH per nm²", "layer": {"each_molecule_binds_by": "SiMe₂(NMe₂)₂ + H* → SiC₄H₁₂N* + C₂H₇N", "molecules_in_the_full_cell": 3, "molecules_per_nm2": 2.1, "note": "The layer is taken as given here, whether or not it would form and last at a process's temperature."}, "notation": "A star marks what is bound to the surface, and an inhibitor's group is written as its formula in square brackets.", "series": [{"series": "Selective deposition: HfCpCl₃ [trichloro(cyclopentadienyl)hafnium] on a layer of SiMe₂(NMe₂)₂ [bis(dimethylamino)dimethylsilane] on each surface", "what_changes": "the surface"}, {"series": "Selective deposition: each precursor on a layer of SiMe₂(NMe₂)₂ [bis(dimethylamino)dimethylsilane] on amorphous SiO₂ with 4.1 OH per nm²", "what_changes": "the precursor"}, {"series": "Selective deposition: HfCpCl₃ [trichloro(cyclopentadienyl)hafnium] on a layer of each inhibitor on amorphous SiO₂ with 4.1 OH per nm²", "what_changes": "the inhibitor"}], "method": {"slab": "The slab was cut from a glass that the learned potential PET-MAD-S 1.6 quenched from the melt, and that r²SCAN+rVV10 relaxed to zero stress. Its lower part is held, and the cut bonds there are capped with H or OH. That potential chose which silanols to condense, and annealed the top, and r²SCAN+rVV10 then chose among several forms. Learned potentials proposed the layer's packing. For this record DFT relaxed all but the 34 held atoms of the slab's 152 (Si₃₂C₁₂H₄₅N₃O₆₀), in a periodic cell of 12.05 by 12.04 Å at 91° (1.45 nm²) that is 30 Å high. Those atoms and that height are the full layer's.", "dft": "Plane-wave PAW DFT, with a cutoff of 540 eV (around which the plane waves fade out), the Γ point alone, Gaussian smearing of 0.01 eV and a dipole correction. Each gas is one molecule in a box, at the same cutoff. Structures were converged on r²SCAN+rVV10's own forces, to 0.05 eV/Å, or at worst 0.1, unless a doubt says otherwise, by our optimiser, in which a learned potential only chooses the next point. Each energy is then a single point with a search for lower electronic states, magnetic ones included. The values in HSE06-D3(BJ), optB88-vdW, rev-vdW-DF2 and ωB97M-V are such single points on r²SCAN+rVV10's structures, and not those methods' own minima or saddles.", "search": "The structures were proposed by the potential PET-MAD (PET-MAD-S 1.6, learned from r²SCAN without spin), with D3(BJ) added. For binding, the whole precursor was dropped on the layer from up to 32 starts, and the lowest were briefly annealed with the layer. A reaction's own start counts as bound too, unless the potential's way in to it has a hump that would hinder it. A lower start behind such a hump is noted, or listed as a reaction if it binds by over 1.8 eV. Each search's energies count from the lowest, in DFT, of a few forms of the layer alone, among them any lower one that it had itself made. These reactions were searched, unless a note says otherwise: the sort that is fastest on the clean face and up to two others, at the roomiest places that the layer leaves, and the likeliest of a few sorts of attack on the inhibitor. For each, the precursor was lowered into the layer from up to 32 starts, held with its bonds half made, and annealed. The lowest structures were climbed to saddles, or scanned along those bonds. Where the top was low, the precursor was also drawn back out by stages, to look for a higher point on its way in. DFT then converged the best path's top and its products, but didn't follow the path between them. A saddle has a negative curvature in DFT along the reacting bonds, and may have soft unstable motions besides. Where none was reached, the top is a structure that springs held, without the springs' energy, which can lie above or below the true saddle. Where the way in has a top too, the values are for the one whose free energy at 500 K is estimated to be higher, and each rate takes whichever is higher by its own method and temperature. A second learned potential also annealed some of the best structures, and its structure is used where DFT found that clearly lower. A lower pose or path, or another reaction altogether, may exist.", "states": "All of these are r²SCAN+rVV10's, unless a key names another method. An atom's number is its place in the cell, and a bonded neighbour is any atom within about 1.3 times the sum of the covalent radii, which at a saddle can be a mere contact. Energies count from the surface before the step, with any arriving gas far away. A slab's gap and edges are those of the whole thin slab at its k-points, surface states and underside included, so they aren't the material's own. The dipole is the whole cell's, and is positive where its positive end is on top. The room above a site is the mean distance to the inhibitors' nearest heavy atom from points 1.5, 3 and 4.5 Å above it, each counted up to 6 Å. Positions are those of the precursor and the atoms that hold it, with the vacuum along +z.", "rates": "Rates are by transition-state theory, from each named method's energies on r²SCAN+rVV10's structures, with a value for each temperature. The spread is the range of the methods' logarithms. rev-vdW-DF2 and optB88-vdW are close kin, so their agreement shows little. Gases are ideal, with their translation, rigid rotation, symmetry number and spin. Calculated vibrations are r²SCAN+rVV10's harmonic ones, of the whole molecule and of the surface's light atoms that it engages. A small imaginary one counts as real, and any under 50 cm⁻¹ is raised to that. Estimated vibrations come from a rule of ours, which turns a gas's rigid motions into soft vibrations and is fitted to calculated ones, so their prefactors are only typical ones. On 919 calculated states, most of them outside that fit, it misses the free energy's thermal part by 12% on average (about 13-fold in a rate at 280 °C), and by far more with bulky ligands, so it's shifted to match a like calculated state where there is one. For a bulky precursor that is bonded or reacting on an insulator's layer, that shift instead comes from fits of ours to how tightly its structure is held, made on about 4,000 calculated states. With each face left out in turn, they miss those states' thermal part by 5% on average (about threefold in a rate at 250 °C). They're less sure in the most crowded states, and at a top that is no saddle. Every site is taken to cover 0.2 nm², to match the calculated one, to ignore its neighbours and to trap each molecule that strikes it while it's empty. Desorption follows from that by detailed balance. “At once” marks a constant over kT/h, about 10¹³ s⁻¹, where this theory fails and no spread is given. A reaction's rate is how fast an unreacted site is converted for good, if that were its only reaction. A product can fall back until its by-product leaves, or until a further step uses it up, which is assumed to take a second. Only the time that a site spends unreacted is counted, so a rate can exceed that step's. The rate includes the wait for a molecule, so it can't exceed the collisions, and methods that all reach that limit may still differ on the barrier. Tunnelling, other conformers and a weakly bound molecule's free gliding are left out, so the spread isn't the whole error. These are single steps on an ideal face, and not rates of growth."}, "known_errors": ["This method's transition states missed our check against measurements: r²SCAN+rVV10 put 18 of 19, mostly of small molecules on silicon and metals, lower against the gas than experiments do, and was off by 0.38 eV on average (76% of their mean size, or 3.7 decades in a rate at 250 °C), and rev-vdW-DF2 by 0.30 eV (59%). A second check judged r²SCAN+rVV10's mean errors by pass marks that we fixed beforehand. Its measurements are mostly of small molecules, and its desorptions mostly of weakly bound ones, near 200 K. The 55 free-energy barriers to desorption from metals were 22% off, mostly too high, which passes, but is no better than guessing one value for all (rev-vdW-DF2 was 30% off, mostly too low, and misses). Without Au and Ag r²SCAN+rVV10's error is 32%, which would miss. The 31 on bare oxides and graphite were 18% off, which passes (rev-vdW-DF2 was 29% off, and misses). The 20 prefactors of desorption were 1.5 decades off, mostly too high, which only just passes, but is no better than guessing one value for all. The 16 free-energy barriers to a first reaction on metals were 26% off, mostly too low, which misses (rev-vdW-DF2 was 26% off, mostly too low, and misses). The 14 free-energy barriers to a layer's decomposition on metals were 51% off, mostly too high, which misses, and is no better than guessing one value for all (rev-vdW-DF2 was 50% off, and misses). The worst was four times too high, in a perfect layer that left its fragments no free site, and 3 more layers gave no value. The 10 chances that a precursor reacts at a collision were 4.2 decades off, too high in 8, which misses, and is no better than guessing one value for all (rev-vdW-DF2 was 4.0 decades off, too high in 8, and misses). About half of those references are our estimates from the dose that saturates a face, whereas the calculation is for its best site. The 12 chances that H₂ or CH₄ reacts at a collision with a metal were 1.6 decades off, too high in 12, which passes (rev-vdW-DF2 was 1.0 decades off, too high in 10, and passes). The 43 full layers' densities were 27% off, which misses. On metals the outcome was right for 42 of 43 molecules that react on heating, and 18 of 27 that leave whole, which misses. Another 5 of its slowest cases hadn't ended. No rate was checked for a precursor of Mo, Ru or Hf, on a native oxide, or for any precursor on a layer.", "The layer is one packing in a small periodic cell, on an ideal slab, and a missing molecule repeats in every cell. A real layer has a range of gaps, and boundaries and dirt, and can spread aside to make room. A co-reactant can also change it, as by hydrolysing a silane's remaining ligands. So these numbers don't say whether a real film grows. No barrier in a layer has been checked against a measurement.", "Forty cases on layers were searched again, from another seed and with twice the effort. In r²SCAN+rVV10, 76 bound states moved by 0.06 eV on average (5% of the binding), and three were lower by 0.2 to 0.9 eV. 126 reactions' tops moved by 0.15 eV (13% of their mean distance from the gas's level): 12 were lower by 0.2 to 1.3 eV, and 14 higher by 0.2 to 1.0. So the fastest rate at 250 °C moved over a hundredfold on 17 of 75 faces. Both searches share their potentials and their rules for sites, and can miss the same path.", "Outside the rates, energies are electronic ones, extrapolated to no smearing, with no zero-point, thermal or entropy terms and no spin–orbit coupling. They hold for this slab and coverage, and the slab's size wasn't varied for this case.", "These are calculated steps on ideal slabs, and no forecast of whether or where a film grows, even where the methods agree. A rule that we built on such steps called 22 of 50 published cases of selective deposition rightly (44%), where always saying “no selectivity” gets 25.", "The SiO₂ slab isn't in its lowest form. The values here count from the slab as it was prepared, unless they say otherwise."], "doubts": ["This is one patch of 1.5 nm² of one glass, whose sites differ from each other and from other patches'. It has strained small rings, and hollows about 5 Å deep."], "on_the_full_layer": {"the_layer_alone": {"room_above_the_roomiest_site_Å": 3.6, "gap_eV": {"r²SCAN+rVV10": 3.87, "HSE06-D3(BJ)": 4.78}, "band_edges_from_the_vacuum_eV": {"r²SCAN+rVV10": {"highest_filled": -5.0, "lowest_empty": -1.13}, "HSE06-D3(BJ)": {"highest_filled": -5.66, "lowest_empty": -0.88}}, "dipole_e_Å": 0.12}, "binding": {"value": {"quantity": "adsorption energy of the whole precursor, which is negative where it binds", "eV": {"r²SCAN+rVV10": -0.77, "HSE06-D3(BJ)": -0.86, "optB88-vdW": -1.0, "rev-vdW-DF2": -0.71, "ωB97M-V": -0.87}, "agreement": "The slab's 5 methods with dispersion agree on the sign, and span 0.29 eV, or 38% of r²SCAN+rVV10's value."}, "held_by": "no bond or hydrogen bond, going by distances", "shortest_distances_Å": {"its H to the face's O": 2.43}, "height_of_its_Hf_above_the_undisturbed_layer's_highest_heavy_atom_Å": 1.5, "bader_charge_of_the_bound_molecule_e": -0.01}, "reactions": [{"sort": "exchange of its Cl with the face's O–H", "equation": "O–H* + HfCpCl₃ → O–Hf(C₅H₅)Cl₂* + HCl", "outcome": "DFT converged a saddle, which in the learned potential leads from the whole precursor to the products. On the way in between the inhibitors, the potential found no hump that lay above both its own top of the reaction and a level 1.1 eV under the gas.", "values": [{"quantity": "energy of the saddle, from the layer and the gas apart", "eV": {"r²SCAN+rVV10": 0.28, "HSE06-D3(BJ)": 0.33, "optB88-vdW": 0.18, "rev-vdW-DF2": 0.47, "ωB97M-V": 0.14}, "agreement": "The slab's 5 methods with dispersion agree on the sign, and span 0.33 eV, or 118% of r²SCAN+rVV10's value."}, {"quantity": "barrier, from the bound precursor to the saddle", "eV": {"r²SCAN+rVV10": 1.04, "HSE06-D3(BJ)": 1.2, "optB88-vdW": 1.18, "rev-vdW-DF2": 1.19, "ωB97M-V": 1.01}, "agreement": "The slab's 5 methods with dispersion span 0.19 eV, or 18% of r²SCAN+rVV10's value."}, {"quantity": "that top less the same reaction's on the clean face, each from its own reactants apart, in its own cell and at its own best site, which needn't be the same one", "eV": {"r²SCAN+rVV10": 0.69, "HSE06-D3(BJ)": 0.83, "optB88-vdW": 0.72, "rev-vdW-DF2": 0.8, "ωB97M-V": 0.48}, "agreement": "The slab's 5 methods with dispersion agree on the sign, and span 0.35 eV, or 51% of r²SCAN+rVV10's value."}, {"quantity": "reaction energy with all the products on the surface, from the layer and the gas apart", "eV": {"r²SCAN+rVV10": 0.27, "HSE06-D3(BJ)": 0.31, "optB88-vdW": 0.15, "rev-vdW-DF2": 0.46, "ωB97M-V": 0.07}, "agreement": "The slab's 5 methods with dispersion agree on the sign, and span 0.39 eV, or 144% of r²SCAN+rVV10's value."}, {"quantity": "reaction energy with its last product in the gas, from the layer and the gas apart", "eV": {"r²SCAN+rVV10": 0.46, "HSE06-D3(BJ)": 0.38, "optB88-vdW": 0.29, "rev-vdW-DF2": 0.54, "ωB97M-V": 0.21}, "agreement": "The slab's 5 methods with dispersion agree on the sign, and span 0.33 eV, or 72% of r²SCAN+rVV10's value."}], "states": [{"state": "the reaction's top", "energy_eV": 0.28, "lengths_Å": {"H95–Cl165": 1.46, "Hf153–O96": 2.09, "O94–H95": 1.34, "H97–O94": 1.01, "Hf153–Cl165": 2.74, "O96–H97": 1.55}, "height_of_its_Hf_above_the_undisturbed_layer's_highest_heavy_atom_Å": -0.5, "bonded_neighbours_Å": {"O94": "H97 1.01, Si72 1.65", "H95": "Cl165 1.46", "O96": "Si74 1.61, Hf153 2.09", "H97": "O94 1.01", "Hf153": "O96 2.09, Cl166 2.38, Cl164 2.41, Cl165 2.74, C158 2.48, C154 2.49, C157 2.49, C156 2.52, C155 2.53", "Cl165": "H95 1.46, Hf153 2.74"}, "bader_charges_e": {"O94": -1.45, "H95": 0.52, "O96": -1.53, "H97": 0.65, "Hf153": 2.42, "Cl165": -0.55}, "gap_eV": {"r²SCAN+rVV10": 3.06, "HSE06-D3(BJ)": 4.1}, "dipole_e_Å": -0.39}, {"state": "the products on the surface", "energy_eV": 0.27, "lengths_Å": {"H95–Cl165": 1.37, "Hf153–O96": 2.06, "O94–H95": 1.54, "H97–O94": 0.99, "Hf153–Cl165": 2.81, "O96–H97": 1.63}, "height_of_its_Hf_above_the_undisturbed_layer's_highest_heavy_atom_Å": -0.5, "bonded_neighbours_Å": {"O94": "H97 0.99, Si72 1.64", "H95": "Cl165 1.37", "O96": "Si74 1.61, Hf153 2.06", "H97": "O94 0.99", "Hf153": "O96 2.06, Cl166 2.38, Cl164 2.41, Cl165 2.81, C157 2.48, C158 2.48, C154 2.50, C156 2.52, C155 2.54", "Cl165": "H95 1.37, Hf153 2.81"}, "bader_charges_e": {"O94": -1.46, "H95": 0.46, "O96": -1.53, "H97": 0.64, "Hf153": 2.42, "Cl165": -0.47}, "gap_eV": {"r²SCAN+rVV10": 3.07, "HSE06-D3(BJ)": 4.11}, "dipole_e_Å": -0.31}, {"state": "the surface without what leaves", "energy_eV": 0.46, "lengths_Å": {"Hf153–O96": 1.97, "H97–O94": 0.97, "O96–H97": 1.89}, "height_of_its_Hf_above_the_undisturbed_layer's_highest_heavy_atom_Å": -0.5, "bonded_neighbours_Å": {"O94": "H97 0.97, Si72 1.61", "O96": "Si74 1.63, Hf153 1.97", "H97": "O94 0.97", "Hf153": "O96 1.97, Cl164 2.35, Cl166 2.35, C158 2.46, C157 2.47, C154 2.48, C155 2.52, C156 2.52"}, "bader_charges_e": {"O94": -1.48, "O96": -1.5, "H97": 0.64, "Hf153": 2.41}, "gap_eV": {"r²SCAN+rVV10": 2.98, "HSE06-D3(BJ)": 4.0}, "dipole_e_Å": 0.02}], "positions_Å": {"the reaction's top": "Si72 8.33 6.13 14.68; Si74 7.28 1.89 14.84; O94 8.59 4.64 15.35; H95 9.17 4.20 16.47; O96 7.05 2.82 16.13; H97 7.78 4.06 15.57; Hf153 6.85 2.57 18.19; C154 8.03 0.49 18.88; C155 7.05 0.68 19.87; C156 5.79 0.55 19.26; C157 5.98 0.25 17.89; C158 7.37 0.20 17.66; H159 9.10 0.54 19.03; H160 7.23 0.94 20.90; H161 4.83 0.69 19.74; H162 5.20 0.13 17.15; H163 7.85 -0.02 16.72; Cl164 7.40 3.66 20.27; Cl165 9.40 3.46 17.71; Cl166 4.54 3.15 18.15"}}, {"sort": "exchange of its C₅H₅ with the face's O–H", "equation": "O–H* + HfCpCl₃ → O–HfCl₃* + CpH"}, {"sort": "an attack across the Si–O bond that anchors the inhibitor", "equation": "O–[C₄H₁₂NSi]* + HfCpCl₃ → O–Hf(C₅H₅)Cl₂* + [C₄H₁₂NSi]Cl"}], "rates": {"celsius": [150, 250, 350], "gas_pressure_Pa": 10, "log10_collisions_with_a_site_per_second": [4.1, 4.1, 4.1], "the_whole_molecule": {"vibrations": "estimated", "entropy_of_adsorption_J_per_mol_K_at_250_C_and_1_bar": -189, "desorption": {"log10_prefactor_per_second_at_250_C": 17.8, "arrhenius_activation_energy_eV_at_250_C": {"r²SCAN+rVV10": 0.65, "rev-vdW-DF2": 0.6, "optB88-vdW": 0.89, "HSE06-D3(BJ)": 0.75, "ωB97M-V": 0.76}, "log10_rate_constant_per_second": {"r²SCAN+rVV10": [10.0, 11.5, 12.5], "rev-vdW-DF2": [10.6, 12.0, 12.9], "optB88-vdW": [7.2, 9.2, 10.6], "HSE06-D3(BJ)": [8.8, 10.5, 11.7], "ωB97M-V": [8.7, 10.5, 11.6], "spread": [3.4, 2.8, 2.3]}}, "log10_share_of_sites_taken_if_it_did_not_react": {"r²SCAN+rVV10": [-5.8, -7.4, -8.4], "rev-vdW-DF2": [-6.5, -7.9, -8.8], "optB88-vdW": [-3.0, -5.1, -6.5], "HSE06-D3(BJ)": [-4.6, -6.4, -7.6], "ωB97M-V": [-4.6, -6.4, -7.6], "spread": [3.5, 2.8, 2.3]}}, "reactions": [{"equation": "O–H* + HfCpCl₃ → O–Hf(C₅H₅)Cl₂* + HCl", "vibrations": "calculated and estimated", "over_its_transition_state_from_the_bound_molecule": {"log10_prefactor_per_second_at_250_C": 11.2, "arrhenius_activation_energy_eV_at_250_C": {"r²SCAN+rVV10": 0.94, "rev-vdW-DF2": 1.09, "optB88-vdW": 1.08, "HSE06-D3(BJ)": 1.09, "ωB97M-V": 0.91}, "log10_rate_constant_per_second": {"r²SCAN+rVV10": [0.0, 2.2, 3.6], "rev-vdW-DF2": [-1.7, 0.8, 2.5], "optB88-vdW": [-1.6, 0.8, 2.5], "HSE06-D3(BJ)": [-1.8, 0.7, 2.4], "ωB97M-V": [0.4, 2.5, 3.9], "spread": [2.2, 1.8, 1.5]}}, "log10_reverse_rate_constant_per_second": {"r²SCAN+rVV10": [12.4, 12.4, 12.4], "rev-vdW-DF2": [12.4, 12.4, 12.4], "optB88-vdW": [12.1, 12.2, 12.2], "HSE06-D3(BJ)": [12.3, 12.3, 12.3], "ωB97M-V": [11.8, 11.9, 12.0], "spread": [0.6, 0.5, 0.4]}, "desorption_of_its_by_product": "at once", "log10_chance_that_a_colliding_molecule_reacts_before_it_leaves": {"r²SCAN+rVV10": [-9.9, -9.3, -8.8], "rev-vdW-DF2": [-12.3, -11.2, -10.4], "optB88-vdW": [-8.8, -8.4, -8.1], "HSE06-D3(BJ)": [-10.6, -9.8, -9.3], "ωB97M-V": [-8.3, -8.0, -7.7], "spread": [4.0, 3.2, 2.7]}, "log10_rate_per_site_per_second_if_it_were_the_only_reaction": {"r²SCAN+rVV10": [-5.8, -5.2, -4.8], "rev-vdW-DF2": [-8.1, -7.1, -6.4], "optB88-vdW": [-4.6, -4.3, -4.0], "HSE06-D3(BJ)": [-6.4, -5.7, -5.2], "ωB97M-V": [-4.1, -3.9, -3.7], "spread": [4.0, 3.2, 2.7]}}, {"equation": "O–H* + HfCpCl₃ → O–HfCl₃* + CpH"}, {"equation": "O–[C₄H₁₂NSi]* + HfCpCl₃ → O–Hf(C₅H₅)Cl₂* + [C₄H₁₂NSi]Cl, where the inhibitor's group is in square brackets", "vibrations": "estimated", "over_its_transition_state_from_the_bound_molecule": {"log10_prefactor_per_second_at_250_C": 10.8, "log10_rate_constant_per_second": {"r²SCAN+rVV10": [-16.8, -11.5, -7.9], "rev-vdW-DF2": [-18.1, -12.6, -8.9], "optB88-vdW": [-17.7, -12.3, -8.6], "HSE06-D3(BJ)": [-18.7, -13.1, -9.3], "ωB97M-V": [-13.8, -9.1, -5.9], "spread": [4.9, 4.0, 3.4]}}, "log10_rate_per_site_per_second_if_it_were_the_only_reaction": {"r²SCAN+rVV10": [-22.6, -18.9, -16.3], "rev-vdW-DF2": [-24.6, -20.5, -17.7], "optB88-vdW": [-20.7, -17.4, -15.1], "HSE06-D3(BJ)": [-23.4, -19.5, -16.9], "ωB97M-V": [-18.4, -15.5, -13.5], "spread": [6.2, 5.0, 4.2]}}]}}, "on_the_layer_with_one_molecule_missing": {"the_layer_alone": {"room_above_the_roomiest_site_Å": 5.0, "gap_eV": {"r²SCAN+rVV10": 3.87, "HSE06-D3(BJ)": 4.79}, "band_edges_from_the_vacuum_eV": {"r²SCAN+rVV10": {"highest_filled": -5.25, "lowest_empty": -1.38}, "HSE06-D3(BJ)": {"highest_filled": -5.95, "lowest_empty": -1.16}}, "dipole_e_Å": -0.1}, "binding": {"value": {"quantity": "adsorption energy of the whole precursor, which is negative where it binds", "eV": {"r²SCAN+rVV10": -0.71, "HSE06-D3(BJ)": -0.85, "optB88-vdW": -0.94, "rev-vdW-DF2": -0.67, "ωB97M-V": -0.81}, "agreement": "The slab's 5 methods with dispersion agree on the sign, and span 0.27 eV, or 38% of r²SCAN+rVV10's value."}, "held_by": "no bond or hydrogen bond, going by distances", "shortest_distances_Å": {"its H to the face's O": 2.3}, "height_of_its_Hf_above_the_undisturbed_layer's_highest_heavy_atom_Å": 0.2, "bader_charge_of_the_bound_molecule_e": 0.01, "notes_on_the_results": {"doubts": ["The search met a form of the layer that lies 0.30 eV below the one that it was given, and its energies count from that."]}}, "reactions": [{"sort": "exchange of its Cl with the face's O–H", "equation": "O–H* + HfCpCl₃ → O–Hf(C₅H₅)Cl₂* + HCl", "outcome": "DFT converged a saddle, which in the learned potential leads from the whole precursor to the products. On the way in between the inhibitors, the potential found no hump that lay above both its own top of the reaction and a level 1.1 eV under the gas.", "values": [{"quantity": "energy of the saddle, from the layer and the gas apart", "eV": {"r²SCAN+rVV10": -0.01, "HSE06-D3(BJ)": -0.16, "optB88-vdW": -0.28, "rev-vdW-DF2": 0.08, "ωB97M-V": -0.17}, "agreement": "The slab's 5 methods with dispersion disagree on the sign, and span 0.36 eV."}, {"quantity": "barrier, from the bound precursor to the saddle", "eV": {"r²SCAN+rVV10": 0.7, "HSE06-D3(BJ)": 0.69, "optB88-vdW": 0.66, "rev-vdW-DF2": 0.75, "ωB97M-V": 0.63}, "agreement": "The slab's 5 methods with dispersion span 0.12 eV, or 17% of r²SCAN+rVV10's value."}, {"quantity": "that top less the same reaction's on the clean face, each from its own reactants apart, in its own cell and at its own best site, which needn't be the same one", "eV": {"r²SCAN+rVV10": 0.4, "HSE06-D3(BJ)": 0.34, "optB88-vdW": 0.26, "rev-vdW-DF2": 0.41, "ωB97M-V": 0.17}, "agreement": "The slab's 5 methods with dispersion agree on the sign, and span 0.24 eV, or 60% of r²SCAN+rVV10's value."}, {"quantity": "reaction energy with all the products on the surface, from the layer and the gas apart", "eV": {"r²SCAN+rVV10": -0.36, "HSE06-D3(BJ)": -0.59, "optB88-vdW": -0.7, "rev-vdW-DF2": -0.32, "ωB97M-V": -0.6}, "agreement": "The slab's 5 methods with dispersion agree on the sign, and span 0.38 eV, or 106% of r²SCAN+rVV10's value."}, {"quantity": "reaction energy with its last product in the gas, from the layer and the gas apart", "eV": {"r²SCAN+rVV10": -0.05, "HSE06-D3(BJ)": -0.26, "optB88-vdW": -0.33, "rev-vdW-DF2": -0.03, "ωB97M-V": -0.29}, "agreement": "The slab's 5 methods with dispersion agree on the sign, and span 0.30 eV, about a value near zero."}], "states": [{"state": "the reaction's top", "energy_eV": -0.01, "lengths_Å": {"H93–Cl148": 1.36, "Hf136–O92": 2.05, "O92–H93": 1.53, "Hf136–Cl148": 2.99}, "height_of_its_Hf_above_the_undisturbed_layer's_highest_heavy_atom_Å": -1.1, "bonded_neighbours_Å": {"O92": "Si71 1.62, Hf136 2.05", "H93": "Cl148 1.36", "Hf136": "O92 2.05, Cl149 2.34, Cl147 2.36, Cl148 2.99, C137 2.46, C138 2.47, C141 2.49, C139 2.49, C140 2.49", "Cl148": "H93 1.36, Hf136 2.99"}, "bader_charges_e": {"O92": -1.5, "H93": 0.43, "Hf136": 2.4, "Cl148": -0.47}, "gap_eV": {"r²SCAN+rVV10": 2.78, "HSE06-D3(BJ)": 3.83}, "dipole_e_Å": -0.29}, {"state": "the products on the surface", "energy_eV": -0.36, "lengths_Å": {"H93–Cl148": 1.29, "Hf136–O92": 1.95, "O92–H93": 6.22, "Hf136–Cl148": 5.86}, "height_of_its_Hf_above_the_undisturbed_layer's_highest_heavy_atom_Å": -1.3, "bonded_neighbours_Å": {"O92": "Si71 1.61, Hf136 1.95", "H93": "Cl148 1.29", "Hf136": "O92 1.95, Cl149 2.34, Cl147 2.35, C138 2.48, C140 2.48, C139 2.49, C141 2.49, C137 2.49", "Cl148": "H93 1.29"}, "bader_charges_e": {"O92": -1.5, "H93": 0.34, "Hf136": 2.41, "Cl148": -0.35}, "gap_eV": {"r²SCAN+rVV10": 3.2, "HSE06-D3(BJ)": 4.23}, "dipole_e_Å": -0.38}, {"state": "the surface without what leaves", "energy_eV": -0.05, "lengths_Å": {"Hf136–O92": 1.95}, "height_of_its_Hf_above_the_undisturbed_layer's_highest_heavy_atom_Å": -1.3, "bonded_neighbours_Å": {"O92": "Si71 1.61, Hf136 1.95", "Hf136": "O92 1.95, Cl149 2.34, Cl147 2.35, C138 2.48, C140 2.48, C139 2.48, C141 2.50, C137 2.50"}, "bader_charges_e": {"O92": -1.49, "Hf136": 2.41}, "gap_eV": {"r²SCAN+rVV10": 3.17, "HSE06-D3(BJ)": 4.2}, "dipole_e_Å": -0.23}], "positions_Å": {"the reaction's top": "Si71 10.24 0.71 14.49; O92 11.07 0.80 15.88; H93 12.54 0.34 15.89; Hf136 10.92 0.27 17.86; C137 9.33 -1.24 18.98; C138 9.12 -1.39 17.58; C139 10.28 -1.99 17.04; C140 11.21 -2.20 18.09; C141 10.61 -1.74 19.29; H142 8.64 -0.79 19.67; H143 8.25 -1.09 17.02; H144 10.44 -2.23 16.00; H145 12.20 -2.60 17.98; H146 11.08 -1.74 20.26; Cl147 12.45 0.94 19.54; Cl148 13.58 -0.21 16.56; Cl149 9.33 1.92 18.33"}, "notes_on_the_results": {"doubts": ["The search met a form of the layer that lies 0.30 eV below the one that it was given, and its energies count from that."]}}, {"sort": "exchange of its C₅H₅ with the face's O–H", "equation": "O–H* + HfCpCl₃ → O–HfCl₃* + CpH", "outcome": "DFT converged a saddle, which in the learned potential leads from the whole precursor to the products. On the way in between the inhibitors, the potential found no hump that lay above both its own top of the reaction and a level 1.1 eV under the gas.", "values": [{"quantity": "energy of the saddle, from the layer and the gas apart", "eV": {"r²SCAN+rVV10": 0.84, "HSE06-D3(BJ)": 0.78, "optB88-vdW": 0.55, "rev-vdW-DF2": 0.94, "ωB97M-V": 0.86}, "agreement": "The slab's 5 methods with dispersion agree on the sign, and span 0.39 eV, or 46% of r²SCAN+rVV10's value."}, {"quantity": "barrier, from the bound precursor to the saddle", "eV": {"r²SCAN+rVV10": 1.55, "HSE06-D3(BJ)": 1.63, "optB88-vdW": 1.49, "rev-vdW-DF2": 1.61, "ωB97M-V": 1.67}, "agreement": "The slab's 5 methods with dispersion span 0.18 eV, or 12% of r²SCAN+rVV10's value."}, {"quantity": "that top less the same reaction's on the clean face, each from its own reactants apart, in its own cell and at its own best site, which needn't be the same one", "eV": {"r²SCAN+rVV10": 0.86, "HSE06-D3(BJ)": 0.77, "optB88-vdW": 0.63, "rev-vdW-DF2": 0.78, "ωB97M-V": 0.74}, "agreement": "The slab's 5 methods with dispersion agree on the sign, and span 0.23 eV, or 27% of r²SCAN+rVV10's value."}, {"quantity": "reaction energy with all the products on the surface, from the layer and the gas apart", "eV": {"r²SCAN+rVV10": 0.13, "HSE06-D3(BJ)": 0.06, "optB88-vdW": -0.2, "rev-vdW-DF2": 0.26, "ωB97M-V": -0.05}, "agreement": "The slab's 5 methods with dispersion disagree on the sign, and span 0.46 eV, or 354% of r²SCAN+rVV10's value."}, {"quantity": "reaction energy with its last product in the gas, from the layer and the gas apart", "eV": {"r²SCAN+rVV10": 0.12, "HSE06-D3(BJ)": -0.05, "optB88-vdW": -0.2, "rev-vdW-DF2": 0.09, "ωB97M-V": 0.01}, "agreement": "The slab's 5 methods with dispersion disagree on the sign, and span 0.32 eV, or 267% of r²SCAN+rVV10's value."}], "states": [{"state": "the reaction's top", "energy_eV": 0.84, "lengths_Å": {"H93–C137": 1.34, "Hf136–O92": 2.16, "O92–H93": 1.32, "Hf136–C137": 3.35, "Hf136–C138": 3.12, "Hf136–C139": 2.54, "Hf136–C140": 2.49, "Hf136–C141": 3.05}, "height_of_its_Hf_above_the_undisturbed_layer's_highest_heavy_atom_Å": -1.5, "bonded_neighbours_Å": {"O92": "Si71 1.63, Hf136 2.16", "H93": "C137 1.34", "Hf136": "O92 2.16, Cl147 2.33, Cl148 2.33, Cl149 2.38, C140 2.49, C139 2.54", "C137": "H142 1.08, H93 1.34, C141 1.44, C138 1.44"}, "bader_charges_e": {"O92": -1.49, "H93": 0.43, "Hf136": 2.46, "C137": -0.19}, "gap_eV": {"r²SCAN+rVV10": 2.38, "HSE06-D3(BJ)": 3.43}, "dipole_e_Å": -0.07}, {"state": "the products on the surface", "energy_eV": 0.13, "lengths_Å": {"H93–C137": 1.09, "Hf136–O92": 1.99, "O92–H93": 2.54, "Hf136–C137": 3.43, "Hf136–C138": 3.08, "Hf136–C139": 2.63, "Hf136–C140": 2.62, "Hf136–C141": 3.07}, "height_of_its_Hf_above_the_undisturbed_layer's_highest_heavy_atom_Å": -1.5, "bonded_neighbours_Å": {"O92": "Si71 1.61, Hf136 1.99", "H93": "C137 1.09", "Hf136": "O92 1.99, Cl147 2.34, Cl148 2.34, Cl149 2.44, C140 2.62, C139 2.63", "C137": "H93 1.09, H142 1.10, C141 1.49, C138 1.49"}, "bader_charges_e": {"O92": -1.51, "H93": 0.1, "Hf136": 2.48, "C137": 0.01}, "gap_eV": {"r²SCAN+rVV10": 2.08, "HSE06-D3(BJ)": 3.12}, "dipole_e_Å": -0.06}, {"state": "the surface without what leaves", "energy_eV": 0.12, "lengths_Å": {"Hf136–O92": 1.91}, "height_of_its_Hf_above_the_undisturbed_layer's_highest_heavy_atom_Å": -1.6, "bonded_neighbours_Å": {"O92": "Si71 1.62, Hf136 1.91", "Hf136": "O92 1.91, Cl147 2.31, Cl148 2.33, Cl149 2.33"}, "bader_charges_e": {"O92": -1.47, "Hf136": 2.48}, "gap_eV": {"r²SCAN+rVV10": 3.03, "HSE06-D3(BJ)": 4.06}, "dipole_e_Å": -0.25}], "notes_on_the_results": {"doubts": ["The search met a form of the layer that lies 0.30 eV below the one that it was given, and its energies count from that."]}}, {"sort": "an attack across the Si–O bond that anchors the inhibitor", "equation": "O–[C₄H₁₂NSi]* + HfCpCl₃ → O–Hf(C₅H₅)Cl₂* + [C₄H₁₂NSi]Cl", "outcome": "DFT converged a saddle, which in the learned potential leads from the whole precursor to the products. On the way in between the inhibitors, the potential found no hump that lay above both its own top of the reaction and a level 1.1 eV under the gas.", "values": [{"quantity": "energy of the saddle, from the layer and the gas apart", "eV": {"r²SCAN+rVV10": 1.06, "HSE06-D3(BJ)": 1.05, "optB88-vdW": 0.82, "rev-vdW-DF2": 1.13, "ωB97M-V": 0.81}, "agreement": "The slab's 5 methods with dispersion agree on the sign, and span 0.32 eV, or 30% of r²SCAN+rVV10's value."}, {"quantity": "barrier, from the bound precursor to the saddle", "eV": {"r²SCAN+rVV10": 1.78, "HSE06-D3(BJ)": 1.9, "optB88-vdW": 1.76, "rev-vdW-DF2": 1.79, "ωB97M-V": 1.61}, "agreement": "The slab's 5 methods with dispersion span 0.29 eV, or 16% of r²SCAN+rVV10's value."}, {"quantity": "reaction energy with all the products on the surface, from the layer and the gas apart", "eV": {"r²SCAN+rVV10": 0.08, "HSE06-D3(BJ)": -0.03, "optB88-vdW": -0.19, "rev-vdW-DF2": 0.13, "ωB97M-V": -0.11}, "agreement": "The slab's 5 methods with dispersion disagree on the sign, and span 0.32 eV, about a value near zero."}, {"quantity": "reaction energy with its last product in the gas, from the layer and the gas apart", "eV": {"r²SCAN+rVV10": 0.33, "HSE06-D3(BJ)": 0.2, "optB88-vdW": 0.3, "rev-vdW-DF2": 0.33, "ωB97M-V": 0.23}, "agreement": "The slab's 5 methods with dispersion agree on the sign, and span 0.13 eV, or 39% of r²SCAN+rVV10's value."}], "states": [{"state": "the reaction's top", "energy_eV": 1.06, "lengths_Å": {"Si118–Cl147": 2.43, "Hf136–O99": 2.3, "Si118–O99": 2.17, "Hf136–Cl147": 2.57}, "height_of_its_Hf_above_the_undisturbed_layer's_highest_heavy_atom_Å": -1.1, "bonded_neighbours_Å": {"O99": "Si79 1.61, Si118 2.17, Hf136 2.30", "Si118": "N128 1.73, C119 1.85, C123 1.88, O99 2.17, Cl147 2.43", "Hf136": "O99 2.30, O80 2.41, Cl148 2.39, Cl149 2.40, Cl147 2.57, C138 2.48, C137 2.49, C139 2.50, C141 2.53, C140 2.53", "Cl147": "Si118 2.43, Hf136 2.57"}, "bader_charges_e": {"O99": -1.58, "Si118": 2.94, "Hf136": 2.41, "Cl147": -0.71}, "gap_eV": {"r²SCAN+rVV10": 2.81, "HSE06-D3(BJ)": 3.89}, "dipole_e_Å": -0.63}, {"state": "the products on the surface", "energy_eV": 0.08, "lengths_Å": {"Si118–Cl147": 2.14, "Hf136–O99": 2.01, "Si118–O99": 3.65, "Hf136–Cl147": 2.87}, "height_of_its_Hf_above_the_undisturbed_layer's_highest_heavy_atom_Å": -0.7, "bonded_neighbours_Å": {"O99": "Si79 1.61, Hf136 2.01", "Si118": "N128 1.72, C119 1.84, C123 1.85, Cl147 2.14", "Hf136": "O99 2.01, Cl149 2.38, Cl148 2.39, Cl147 2.87, C138 2.46, C137 2.48, C139 2.50, C141 2.54, C140 2.55", "Cl147": "Si118 2.14, Hf136 2.87"}, "bader_charges_e": {"O99": -1.51, "Si118": 3.0, "Hf136": 2.42, "Cl147": -0.79}, "gap_eV": {"r²SCAN+rVV10": 3.1, "HSE06-D3(BJ)": 4.16}, "dipole_e_Å": -0.41}, {"state": "the surface without what leaves", "energy_eV": 0.33, "lengths_Å": {"Hf136–O99": 1.92}, "height_of_its_Hf_above_the_undisturbed_layer's_highest_heavy_atom_Å": -1.6, "bonded_neighbours_Å": {"O99": "Si79 1.61, Hf136 1.92", "Hf136": "O99 1.92, Cl148 2.34, Cl149 2.38, C140 2.48, C138 2.48, C139 2.48, C137 2.49, C141 2.49"}, "bader_charges_e": {"O99": -1.48, "Hf136": 2.42}, "gap_eV": {"r²SCAN+rVV10": 3.09, "HSE06-D3(BJ)": 4.14}, "dipole_e_Å": -0.12}], "notes_on_the_results": {"doubts": ["The search met a form of the layer that lies 0.30 eV below the one that it was given, and its energies count from that."]}}], "rates": {"celsius": [150, 250, 350], "gas_pressure_Pa": 10, "log10_collisions_with_a_site_per_second": [4.1, 4.1, 4.1], "the_whole_molecule": {"vibrations": "estimated", "entropy_of_adsorption_J_per_mol_K_at_250_C_and_1_bar": -189, "desorption": {"log10_prefactor_per_second_at_250_C": 17.8, "arrhenius_activation_energy_eV_at_250_C": {"r²SCAN+rVV10": 0.6, "rev-vdW-DF2": 0.55, "optB88-vdW": 0.83, "HSE06-D3(BJ)": 0.74, "ωB97M-V": 0.69}, "log10_rate_constant_per_second": {"r²SCAN+rVV10": [10.6, 12.0, 12.9], "rev-vdW-DF2": [11.2, 12.4, "at once"], "optB88-vdW": [7.8, 9.8, 11.0], "HSE06-D3(BJ)": [9.0, 10.7, 11.8], "ωB97M-V": [9.5, 11.1, 12.1], "spread": [3.4, 2.6, null]}}, "log10_share_of_sites_taken_if_it_did_not_react": {"r²SCAN+rVV10": [-6.4, -7.9, -8.8], "rev-vdW-DF2": [-7.0, -8.3, -9.2], "optB88-vdW": [-3.7, -5.7, -7.0], "HSE06-D3(BJ)": [-4.8, -6.6, -7.8], "ωB97M-V": [-5.3, -7.0, -8.1], "spread": [3.3, 2.6, 2.2]}}, "reactions": [{"equation": "O–H* + HfCpCl₃ → O–Hf(C₅H₅)Cl₂* + HCl", "vibrations": "calculated and estimated", "over_its_transition_state_from_the_bound_molecule": {"log10_prefactor_per_second_at_250_C": 12.6, "arrhenius_activation_energy_eV_at_250_C": {"r²SCAN+rVV10": 0.61, "rev-vdW-DF2": 0.66, "optB88-vdW": 0.58, "HSE06-D3(BJ)": 0.6, "ωB97M-V": 0.55}, "log10_rate_constant_per_second": {"r²SCAN+rVV10": [5.3, 6.7, 7.6], "rev-vdW-DF2": [4.7, 6.2, 7.2], "optB88-vdW": [5.7, 7.0, 7.9], "HSE06-D3(BJ)": [5.5, 6.8, 7.7], "ωB97M-V": [6.1, 7.3, 8.2], "spread": [1.4, 1.1, 1.0]}}, "log10_reverse_rate_constant_per_second": {"r²SCAN+rVV10": [8.8, 9.6, 10.2], "rev-vdW-DF2": [8.1, 9.0, 9.7], "optB88-vdW": [7.9, 8.9, 9.5], "HSE06-D3(BJ)": [7.8, 8.8, 9.5], "ωB97M-V": [7.9, 8.8, 9.5], "spread": [1.0, 0.8, 0.7]}, "desorption_of_its_by_product": {"log10_rate_constant_per_second": {"r²SCAN+rVV10": [12.7, "at once", "at once"], "rev-vdW-DF2": [12.8, "at once", "at once"], "optB88-vdW": [11.9, 12.6, 13.1], "HSE06-D3(BJ)": [12.4, 13.0, "at once"], "ωB97M-V": [12.7, "at once", "at once"], "spread": [0.9, null, null]}}, "log10_chance_that_a_colliding_molecule_reacts_before_it_leaves": {"r²SCAN+rVV10": [-5.3, -5.3, -5.3], "rev-vdW-DF2": [-6.4, -6.2, -6.0], "optB88-vdW": [-2.1, -2.7, -3.1], "HSE06-D3(BJ)": [-3.5, -3.9, -4.1], "ωB97M-V": [-3.4, -3.8, -4.0], "spread": [4.3, 3.5, 2.9]}, "log10_rate_per_site_per_second_if_it_were_the_only_reaction": {"r²SCAN+rVV10": [-1.1, -1.2, -1.2], "rev-vdW-DF2": [-2.3, -2.1, -2.0], "optB88-vdW": [2.0, 1.4, 1.0], "HSE06-D3(BJ)": [0.6, 0.2, 0.0], "ωB97M-V": [0.7, 0.3, 0.1], "spread": [4.3, 3.5, 3.0]}}, {"equation": "O–H* + HfCpCl₃ → O–HfCl₃* + CpH", "vibrations": "estimated", "over_its_transition_state_from_the_bound_molecule": {"log10_prefactor_per_second_at_250_C": 12.2, "log10_rate_constant_per_second": {"r²SCAN+rVV10": [-4.8, -1.6, 0.6], "rev-vdW-DF2": [-5.6, -2.2, 0.1], "optB88-vdW": [-4.2, -1.1, 1.1], "HSE06-D3(BJ)": [-5.8, -2.4, -0.1], "ωB97M-V": [-6.2, -2.7, -0.3], "spread": [2.0, 1.6, 1.4]}}, "log10_rate_per_site_per_second_if_it_were_the_only_reaction": {"r²SCAN+rVV10": [-11.3, -9.5, -8.2], "rev-vdW-DF2": [-12.6, -10.5, -9.1], "optB88-vdW": [-7.9, -6.7, -5.9], "HSE06-D3(BJ)": [-10.7, -9.0, -7.8], "ωB97M-V": [-11.6, -9.7, -8.4], "spread": [4.7, 3.8, 3.2]}}, {"equation": "O–[C₄H₁₂NSi]* + HfCpCl₃ → O–Hf(C₅H₅)Cl₂* + [C₄H₁₂NSi]Cl, where the inhibitor's group is in square brackets", "vibrations": "estimated", "over_its_transition_state_from_the_bound_molecule": {"log10_prefactor_per_second_at_250_C": 11.4, "log10_rate_constant_per_second": {"r²SCAN+rVV10": [-9.6, -5.6, -2.9], "rev-vdW-DF2": [-9.8, -5.8, -3.0], "optB88-vdW": [-9.4, -5.4, -2.7], "HSE06-D3(BJ)": [-11.1, -6.8, -3.9], "ωB97M-V": [-7.6, -4.0, -1.5], "spread": [3.5, 2.8, 2.4]}}, "log10_rate_per_site_per_second_if_it_were_the_only_reaction": {"r²SCAN+rVV10": [-16.1, -13.5, -11.7], "rev-vdW-DF2": [-16.8, -14.1, -12.2], "optB88-vdW": [-13.1, -11.1, -9.7], "HSE06-D3(BJ)": [-15.9, -13.4, -11.6], "ωB97M-V": [-13.0, -11.0, -9.6], "spread": [3.8, 3.1, 2.6]}}]}}, "run_times": ["annealing of the layer with the learned potential PET-MAD and D3(BJ), 2 runs (135 to 152 atoms): 984 to 1,276 s each on 16 vCPUs (AMD EPYC).", "search for the precursor's poses on the layer with the learned potential PET-MAD and D3(BJ), 2 runs (149 to 166 atoms): 783 to 1,196 s each on 16 vCPUs (AMD EPYC).", "search for the precursor's reaction in the layer with the learned potential PET-MAD and D3(BJ), 6 runs (149 to 166 atoms): 1,935 to 4,253 s each on 16 vCPUs (AMD EPYC, Intel Xeon).", "r²SCAN+rVV10 relaxation of a molecule in the DFT code, with the learned potential PET-MAD choosing the steps, 5 runs (2 to 19 atoms): 15 to 109 s each on 8 vCPUs (AMD EPYC, Intel Xeon).", "r²SCAN+rVV10 single point of a molecule in the DFT code, with a search for lower electronic states, 5 runs (2 to 19 atoms): 16 to 211 s each on 8 vCPUs (AMD EPYC, Intel Xeon).", "r²SCAN+rVV10 relaxation, with the learned potential PET-MAD choosing the steps, 27 runs (130 to 166 atoms): 20 to 596 s each on 16 vCPUs (AMD EPYC, Intel Xeon).", "anneals by molecular dynamics, and relaxations with a learned potential, and not DFT, 8 runs (149 to 166 atoms): 131 to 185 s each on one shared H100.", "r²SCAN+rVV10 single point, with a search for lower electronic states, 22 runs (130 to 166 atoms): 67 to 390 s each on 16 vCPUs (AMD EPYC, Intel Xeon).", "r²SCAN+rVV10 search for a saddle in the DFT code, with the learned potential PET-MAD choosing the steps, 10 runs (149 to 166 atoms): 64 to 309 s each on 16 vCPUs (AMD EPYC, Intel Xeon).", "rev-vdW-DF2 single point, with a search for lower electronic states, 2 runs (135 to 152 atoms): 52 to 57 s each on 16 vCPUs (AMD EPYC).", "optB88-vdW single point, with a search for lower electronic states, 2 runs (135 to 152 atoms): 47 to 66 s each on 16 vCPUs (AMD EPYC).", "HSE06-D3(BJ) single point, with a search for lower electronic states (152 atoms): 14 s on one H200.", "ωB97M-V single point, with a search for lower electronic states, 2 runs (135 to 152 atoms): 30 to 31 s each on one H100.", "rev-vdW-DF2 single point of a molecule in the DFT code, with a search for lower electronic states, 5 runs (2 to 19 atoms): 15 to 131 s each on 8 vCPUs (AMD EPYC, Intel Xeon).", "optB88-vdW single point of a molecule in the DFT code, with a search for lower electronic states, 5 runs (2 to 19 atoms): 11 to 129 s each on 8 vCPUs (AMD EPYC, Intel Xeon).", "HSE06-D3(BJ) single point of a molecule in the DFT code, with a search for lower electronic states (14 atoms): 14 s on one H100.", "ωB97M-V single point of a molecule in the DFT code, with a search for lower electronic states (14 atoms): 28 s on one H100.", "HSE06-D3(BJ) single point of a molecule in the DFT code, with a search for lower electronic states, 2 runs (2 to 11 atoms): 14 to 21 s each on 8 vCPUs (AMD EPYC).", "ωB97M-V single point of a molecule in the DFT code, with a search for lower electronic states, 2 runs (2 to 11 atoms): 35 to 65 s each on 8 vCPUs (AMD EPYC).", "HSE06-D3(BJ) single point of a molecule in the DFT code, with a search for lower electronic states, 2 runs (19 atoms): 24 to 101 s each on 16 vCPUs (AMD EPYC, Intel Xeon).", "ωB97M-V single point of a molecule in the DFT code, with a search for lower electronic states, 2 runs (19 atoms): 57 to 80 s each on 16 vCPUs (AMD EPYC).", "rev-vdW-DF2 single points on 10 structures in the DFT code, with a search for lower electronic states, 2 runs (149 to 166 atoms): 616 to 733 s each on 16 vCPUs (AMD EPYC, Intel Xeon).", "optB88-vdW single points on 10 structures in the DFT code, with a search for lower electronic states, 2 runs (149 to 166 atoms): 587 to 592 s each on 16 vCPUs (AMD EPYC).", "HSE06-D3(BJ) single points on 10 structures in the DFT code, with a search for lower electronic states, 2 runs (149 to 166 atoms): 2,817 to 6,325 s each on 16 vCPUs (Intel Xeon).", "ωB97M-V single points on 10 structures in the DFT code, with a search for lower electronic states, 2 runs (149 to 166 atoms): 6,376 to 24,501 s each on 16 vCPUs (AMD EPYC, Intel Xeon).", "r²SCAN+rVV10 force constants by finite differences in the DFT code, 6 runs (135 to 166 atoms): 291 to 905 s each on 16 vCPUs (AMD EPYC, Intel Xeon).", "r²SCAN+rVV10 force constants by finite differences in the DFT code (14 atoms): 839 s on 8 vCPUs (Intel Xeon).", "HSE06-D3(BJ) single point, with a search for lower electronic states (135 atoms): 17 s on one H100."]}